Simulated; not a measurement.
{"formula": "Ca2BiF", "space_group": "P2_1/c", "property": "point defect", "of": {"defect": "C on Bi's site"}, "method": {"name": "HSE06 supercell at one k-point, with the atoms held where r²SCAN+rVV10 left them after a search in PBEsol, and corrected for its size", "program": "VASP 6.6.1, with our DFT code for the band gap and the permittivities, our DFT code for the step to the valence-band top, and pydefect 0.10.1 for the correction", "known_error": "Only two deep acceptors' levels were checked, which were 0.06 and 0.13 eV deeper than measured; it binds localised holes less deeply than our study in r²SCAN, by up to 2 eV in the widest gaps. Any check of this hybrid's levels against measurement, here or in the notes, used r²SCAN's step from the supercell's highest filled level to the valence-band top. None was repeated with the hybrid's own step, which is used here. That step is calculated in our DFT code, and is taken to be the same in VASP."}, "notes": ["Charges from +3 to −1 were calculated, in a supercell of 48 atoms whose images lie 9.7 Å apart. There, at one mean-value k-point, away from Γ, VASP relaxed 17 defect structures with PBEsol, and then, with r²SCAN+rVV10, the best at each charge that the defect held. A relaxation stops, often at its first step in the second functional, once it is predicted to gain under 4 meV more in the first or 8 meV in the second, and that gain is counted. One that runs out of steps may have up to 50 meV left. The size correction (after Kumagai and Oba) uses a static permittivity of 13 to 29 by axis.", "Only the nearest neighbours are listed, so longer bonds may be left out.", "The remaining notes are on the crystal's structure and ground state.", "Without spin–orbit coupling, the gap in r²SCAN+rVV10 of a compound of Pb, Bi or Po can be far wider than the real one, as it is in PbTe and Bi₂Te₃.", "With spin–orbit coupling a gap in r²SCAN+rVV10 is usually too narrow, so it needn't be nearer the real one than the gap without."], "caution": "Some of these results are doubtful; see the notes after them.", "structure": {"cell": {"a": 9.001, "b": 6.67, "c": 7.064, "beta": 101.91}, "sites": [["Ca", "4e", 0.0428, 0.2398, 0.3807], ["Ca", "4e", 0.3574, 0.5064, 0.2185], ["Bi", "4e", 0.2821, 0.5113, 0.688], ["F", "4e", 0.0993, 0.0449, 0.6561]], "relaxed_in": "r²SCAN+rVV10", "starting_structure": "a calculated one from the Alexandria database"}, "values": {"host_band_gap_eV": 1.56, "stable_charges": [0, -1], "further_charges_may_be_stable": true, "transition_levels": [{"charges": "0/-1", "above_valence_band_eV": 0.35, "below_conduction_band_eV": 1.21}]}, "ground_state": {"method": "r²SCAN+rVV10", "program": "our DFT code", "energy_above_hull_meV_per_atom": 18, "magnetic_order": "none"}, "notes_on_the_results": {"notes": ["VASP then ran HSE06 on three of the defect's structures and on the perfect cell, with the atoms held. Those are the states that were stable in r²SCAN or might become so, and the hybrid hasn't tested any other charge. The valence-band top is the perfect cell's highest level, moved by HSE06's own step from its k-point to the true top, and the gap of 1.6 eV is HSE06's by our DFT code. These values leave out spin–orbit coupling, which narrows the ground state's gap by 0.42 eV. The step from the perfect cell's highest filled level to the valence-band top is 0.44 eV, by two HSE06 runs in our DFT code on r²SCAN+rVV10's structures: the perfect supercell at its one k-point, and the crystal's own cell on a k-mesh. Having only one k-point shifts that level, usually downwards through the exact exchange, and counting the step from it cancels that error.", "As the Fermi level rises through the gap, the defect's charge goes from 0 to −1. (0/−1) lies 0.35 eV above the valence-band top and 1.21 eV below the conduction-band bottom. No positive state was found to be stable in the gap (but no starting structure put a second hole into the first one's distortion).", "Counting from the valence-band top, the study from r²SCAN+rVV10's energies, in the same gap, has (0/−1) at 0.47 eV. That study's energy at a charge of 0 isn't plain r²SCAN's, whose self-interaction tends to spread a carrier. The trapped hole's energy is taken from its orbital, as calculated in the same structure without that carrier.", "At a charge of −1, it has 5 Ca at 2.48 to 2.61 Å and 3 F at 3.22 to 3.39 Å, where Bi had 8 Ca at 3.18 to 3.67 Å and 3 F at 3.50 to 3.82 Å (of which 3 Ca are now 3.99 to 4.77 Å away), and lies 0.8 Å off the site, and 3 Ca atoms have moved 0.8 to 0.9 Å towards the defect's site. At a charge of 0, with one unpaired electron and 72% of the atoms' spin on one C, it has 5 Ca at 2.46 to 2.73 Å and 3 F at 3.23 to 3.41 Å, where Bi had 8 Ca at 3.18 to 3.67 Å and 3 F at 3.50 to 3.82 Å (of which 3 Ca are now 3.83 to 4.84 Å away), and lies 0.7 Å off the site, and one Ca atom has moved 1.0 Å towards the defect's site.", "With self-interaction taken out, the study in r²SCAN traps a hole 0.47 eV from the valence-band top, at a charge of 0. Methods can differ by half an eV or more on such a carrier, even on one structure.", "At a charge of +3 at least one starting structure didn't settle, or rearranged the whole cell, and is left out."]}, "run_times": {"this_property": ["Our DFT code, r²SCAN single point (16 atoms, 24 k-points): 14 s on 4 vCPUs (AMD EPYC).", "Our DFT code, r²SCAN single point (16 atoms, 90 k-points): 11 s on 16 vCPUs (AMD EPYC).", "Our DFT code, r²SCAN single point with band energies (16 atoms, 24 k-points, bands at 74 k-points): 17 s on 16 vCPUs (AMD EPYC).", "Our DFT code, r²SCAN single point with band energies, 3 runs (16 atoms): from 17 s (24 k-points, bands at 10 k-points) to 24 s (24 k-points, bands at 22 k-points) on 4 vCPUs (AMD EPYC), summing to 62 s.", "Our DFT code, HSE06 single point with band energies (16 atoms, 40 k-points, bands at 2 k-points): 2.1 min on 32 vCPUs (AMD EPYC).", "Our DFT code, r²SCAN DFPT Γ-point phonons, permittivity and Born charges with their ground state (16 atoms, 36 k-points, 100-point k-mesh for the density and further k-points of its own for the field's response): 2.0 min on 16 vCPUs (AMD EPYC).", "pydefect, finite-size charge corrections, 23 runs: 2 to 3 s each on 4 vCPUs (AMD EPYC), summing to 48 s.", "Our DFT code, HSE06 single point of the perfect supercell for the step to the valence-band top (48 atoms, 1 k-point): 29 s on 16 vCPUs (Intel Xeon).", "Our DFT code, HSE06 single point with band edges for the step to the valence-band top (16 atoms, 48 k-points): 61 s on 16 vCPUs (Intel Xeon).", "Its runs, timed or not, include those on the perfect crystal, and the semilocal search for the defect's structures."]}}